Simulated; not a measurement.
{"formula": "Ag2HgSnTe3S", "space_group": "Cm", "property": "point defect", "of": {"defect": "Yb on Hg's site"}, "method": {"name": "r²SCAN+rVV10 supercell at one k-point, searched from several starting structures in PBEsol, corrected for its size, and set against HSE06's band edges", "program": "VASP 6.6.1, with our DFT code for the band edges and the permittivity, and pydefect 0.10.1 for the correction", "known_error": "Levels of a 4f shell weren't checked against measurement, but in r²SCAN Eu's lay 1.1 and 2.9 eV nearer the valence band, in two crystals, than an empirical model of spectra puts them; formation energies were 0.5 eV off for Schottky and Frenkel pairs, nearly all in halides, and a like calculation of neutral oxygen vacancies was 0.8 eV off."}, "notes": ["An electron that might trap itself beside it wasn't sought. Only the nearest neighbours are listed, so longer bonds may be left out.", "The remaining notes are on the crystal's structure and ground state.", "The ground state's two gaps alone don't show whether spin–orbit coupling has inverted the bands.", "r²SCAN+rVV10 puts Cu's and Ag's filled d levels too high, so such a compound's gap is typically 0.6 to 1.1 eV too narrow, and can close."], "caution": "Some of these results are doubtful; see the notes after them.", "values": {"stable_charges": null, "transition_levels": null, "formation_energy_with_fermi_level_at_valence_band_top_eV": null, "formation_energy_with_fermi_level_in_mid_gap_eV": null}, "structure": {"cell": {"a": 8.739, "b": 8.94, "c": 7.628, "beta": 124.69}, "sites": [["Ag", "4b", 0, 0.219, 0], ["Hg", "2a", 0.5279, 0, 0.4713], ["Sn", "2a", 0.0243, 0, 0.4622], ["Te", "2a", 0.6351, 0, 0.1879], ["Te", "4b", 0.1214, 0.2446, 0.7298], ["S", "2a", 0.1451, 0, 0.2423]], "relaxed_in": "r²SCAN+rVV10", "starting_structure": "a calculated one from the Open Quantum Materials Database"}, "ground_state": {"method": "r²SCAN+rVV10", "program": "our DFT code", "energy_above_hull_meV_per_atom": 46, "magnetic_order": "none"}, "notes_on_the_results": {"notes": ["Charges from +2 to −2 were calculated, in a supercell of 48 atoms whose images lie 11.8 Å apart. There, at one mean-value k-point, away from Γ, VASP relaxed 17 defect structures with PBEsol, and then, with r²SCAN+rVV10, the best at each charge that the defect held. A relaxation stops, often at its first step in the second functional, once it is predicted to gain under 4 meV more in the first or 8 meV in the second, and that gain is counted. One that runs out of steps may have up to 50 meV left. The size correction (after Kumagai and Oba) uses a static permittivity of 12.9 to 16.4 by axis, from our DFT code's perturbation theory with r²SCAN. That functional gives this crystal a direct gap of only 0.28 eV, so the permittivity is a rough one, from a coarse k-mesh that avoids the points of high symmetry.", "The band edges are HSE06's, by our DFT code, 0.6 eV apart. Aligned by the mean electrostatic potential, HSE06's valence-band top lies 0.27 eV below r²SCAN+rVV10's, and its conduction-band bottom 0.07 eV above r²SCAN+rVV10's, whose gap is 0.21 eV with the supercell's settings. These values leave out spin–orbit coupling, which narrows the ground state's gap by 0.10 eV. Unless it is said below, a deep level stays put while those edges move, so its depth changes by that edge's shift.", "The defect's levels aren't settled, since at a charge of +2, +1, −1 and −2 a run didn't finish or didn't settle.", "The study goes on without counting those runs of the defect, so none of the numbers below is settled. That leaves no calculated state at a charge of +2, −1 and −2, though one there may be stable. It may lie far lower, so any formation energy below may be far too high, and any charge beyond those that were calculated is a guess. As the Fermi level rises through the gap, the defect's charge goes from +1 to 0. (+1/0) lies 0.15 eV above the valence-band top and 0.40 eV below the conduction-band bottom.", "At a charge of 0, it has 1 S at 2.63 Å and 3 Te at 3.04 Å, where Hg had 1 S at 2.75 Å and 3 Te at 2.81 Å, and lies 0.6 Å off the site. At a charge of +1, with one unpaired electron and 45% of the atoms' spin on one Yb, it has 1 S at 2.63 Å and 3 Te at 3.01 to 3.04 Å, where Hg had 1 S at 2.75 Å and 3 Te at 2.81 Å, and lies 0.6 Å off the site.", "Formation energy, not settled: 1.52 eV with the Fermi level in mid-gap (1.37 eV at the valence-band top and 1.52 eV at the conduction-band bottom), under the conditions of growth that favour the defect most, with chemical potentials, counted from the elements at 0 K, of −4.82 eV for Yb and −0.32 eV for Hg, in equilibrium with elemental Te, solid Ag₂Te from the Materials Project, solid HgTe from the Materials Project, solid SnS₂ from the Materials Project, solid AgSnTe₂ (structure by analogy) and solid Yb₅Sn₃S₁₂ (structure by analogy). These energies put the crystal 46 meV per atom above its competing phases of other formulas, so it is taken as level with them, which narrows the chemical potentials' range or fixes them.", "At a charge of +2, +1, 0, −1 and −2 at least one starting structure didn't settle, or rearranged the whole cell, and is left out. Where Yb has a partly filled d or f shell, its levels are less sure, since r²SCAN misplaces such a shell. Spin–orbit coupling is left out, though it is strong in the f shell of Yb. Not every starting structure settled in the search for a distortion that traps a hole at a charge of 0, so a lower state at a charge of +1 may have been missed."]}, "run_times": {"this_property": ["Our DFT code, r²SCAN single point, 2 runs (8 atoms): 10 s (36 k-points) and 34 s (144 k-points) on 4 vCPUs (Intel Xeon).", "Our DFT code, r²SCAN single point with band energies (8 atoms, 100 k-points, bands at 147 k-points): 38 s on 16 vCPUs (Intel Xeon).", "Our DFT code, r²SCAN single point with band energies, 3 runs (8 atoms, 100 k-points): from 17 s (bands at 15 k-points) to 20 s (bands at 20 k-points) on 4 vCPUs, summing to 56 s.", "Our DFT code, HSE06 single point with band energies, 2 runs (8 atoms, 75 k-points): 3.3 min (bands at 5 k-points) and 3.8 min (bands at 4 k-points) on 16 vCPUs (AMD EPYC).", "Our DFT code, HSE06 single point (8 atoms, 75 k-points): 2.4 min on 16 vCPUs (AMD EPYC).", "Our DFT code, r²SCAN single point with band energies (8 atoms, 75 k-points, bands at 4 k-points): 21 s on 4 vCPUs (AMD EPYC).", "Our DFT code, r²SCAN DFPT permittivity and Born charges with their ground state (8 atoms, 32 k-points): 2.2 min on 16 vCPUs (AMD EPYC).", "Our DFT code, r²SCAN DFPT Γ-point phonons with their ground state (8 atoms, 32 k-points): 12 min on 16 vCPUs (AMD EPYC).", "pydefect, finite-size charge corrections, 10 runs: 2 to 3 s each on 4 vCPUs, summing to 21 s.", "Its runs, timed or not, include those on the perfect crystal, and any on an element, but not those behind its hull of competing phases."]}}